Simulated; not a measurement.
{"series": "Loss of a proton from Ba(II) with 1 × L, at a net charge of −1", "what_changes": "the ligand L", "about": "These values are gathered from the members' own records, and the series may have further members that aren't given here. A pair of members is compared in the methods that have both. The methods disagree on it if two put it in opposite orders, each by more than any stated margin, and it's otherwise too close to tell if one is within that margin. Signs are counted likewise. A percentage is null where the mean size is within the margin. Agreement between methods doesn't show that they're right.", "quantities": [{"quantity": "pKa, with no outer waters", "methods_and_checks": ["Single points in def2-TZVPD and SMD water, with any CCSD(T) in a local approximation (DLPNO) and near its basis limit, on B3LYP-D4's structures and vibrations of the lowest forms that a learned potential proposed, at 25 °C. Each species' form was chosen by ωB97M-V, allowing for outer waters, and so needn't be its lowest without them, or in another method. Against 184 pKa values of complexes and oxoacids that were measured, or follow from measured constants, ωB97M-V's values with no outer waters were 3.7 powers of ten off on average (61% of their mean size), with a mean error of −1.6. The other methods' average misses were: PBE0-D3(BJ) 3.7, r²SCAN-D4 3.6, LC-ωPBE-D3(BJ) 3.8, CCSD(T) 4.3 (on 98). Between like-charged cases that differ only in the ion or the ligand, the 1583 changes were off by 91% of their measured mean size, and 87% of the 1256 of a power of ten or more had the right sign. Within one oxidation state, the 564 changes were off by 118% of their measured mean size, and 85% of the 363 of a power of ten or more had the right sign. The check of ωB97M-V, whose marks were 2 powers of ten, 50% and 85%, was missed. "], "members": [{"member": "1-hydroxyethane-1,1-diphosphonate", "note": "[Ba(C₂H₅O₇P₂)(H₂O)₆]⁻ ⇌ [Ba(C₂H₄O₇P₂)(H₂O)₄]²⁻ + 2 H₂O + H⁺.", "ωB97M-V": 11.2, "PBE0-D3(BJ)": 13.8, "r²SCAN-D4": 13.1, "LC-ωPBE-D3(BJ)": 13.2}, {"member": "citrate", "note": "[Ba(C₆H₅O₇)(H₂O)₅]⁻ + 2 H₂O ⇌ [Ba(C₆H₅O₇)(OH)(H₂O)₆]²⁻ + H⁺.", "ωB97M-V": 20.3, "PBE0-D3(BJ)": 21.3, "r²SCAN-D4": 18.4, "LC-ωPBE-D3(BJ)": 23.7}], "agreement": {"margin": 0.5, "all methods": {"on_each_member's_sign": {"agree": 2, "disagree": 0}, "on_each_pair's_order": {"agree": 1, "disagree": 0}}, "PBE0-D3(BJ) against ωB97M-V": {"on_each_member's_sign": {"agree": 2, "disagree": 0}, "on_each_pair's_order": {"agree": 1, "disagree": 0}, "mean_difference": 1.8, "mean_absolute_difference_as_percent_of_the_mean_size": 11.4, "mean_absolute_difference_in_changes_between_members_as_percent_of_their_mean_size": 17.6}, "r²SCAN-D4 against ωB97M-V": {"on_each_member's_sign": {"agree": 2, "disagree": 0}, "on_each_pair's_order": {"agree": 1, "disagree": 0}, "mean_difference": 0.0, "mean_absolute_difference_as_percent_of_the_mean_size": 12.1, "mean_absolute_difference_in_changes_between_members_as_percent_of_their_mean_size": 41.8}, "LC-ωPBE-D3(BJ) against ωB97M-V": {"on_each_member's_sign": {"agree": 2, "disagree": 0}, "on_each_pair's_order": {"agree": 1, "disagree": 0}, "mean_difference": 2.7, "mean_absolute_difference_as_percent_of_the_mean_size": 17.1, "mean_absolute_difference_in_changes_between_members_as_percent_of_their_mean_size": 15.4}}}]}